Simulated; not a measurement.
{"fragment": "Ni(CH2CHCH2)Cp", "formula": "NiC8H10", "covered_by": "CH2CHCH2*, 6 in the cell, or 5.2 a nm²", "abbreviations": {"Cp": "cyclopentadienyl, C5H5"}, "face": "NiSi₂(111)", "about": "Part of a network of reactions for the thermal atomic layer deposition of NiSi2 on itself. The slab was cut from the crystal at rev-vdW-DF2's lattice (a = 5.437 Å), and is 10.9 Å thick, with its lowest 50% of atoms held and Si outermost. In rev-vdW-DF2 it had the lowest surface energy of 18 endings of 9 low-index faces that aren't polar, each in its smallest cell, at chemical potentials midway between those of the film's equilibria with its two neighbouring solids. In rev-vdW-DF2's tests of this slab with Cl, CO and an adatom, a finer k-mesh than the energies' moved an energy of adsorption by up to 0.02 eV (2.5%), a wider cell (where the site was the same) by 0.009 eV (1.1%), and more held layers by 0.01 eV (1.2%), where the percentages are of those energies' mean size.", "method": "Plane-wave PAW DFT in our DFT code. rev-vdW-DF2 made the structures and vibrations, from starts that learned potentials proposed, and r²SCAN+rVV10, optB88-vdW and RPBE are single points on those structures. optB88-vdW is close kin to rev-vdW-DF2, so their agreement shows little. RPBE has no dispersion, so it binds large fragments too weakly, to the slab and to each other. A star marks what is adsorbed. Energies are electronic, with no zero-point energy unless they say so. PET-MAD ran with D3 dispersion. The slab is Ni36Si72, with its lowest 54 atoms held, in a cell of 1.15 nm² by 35 Å, with a dipole correction. Its k-mesh is 2×2 shifted for structures and 3×3 shifted for energies, which are extrapolated from a Gaussian smearing of 0.2 eV. Each energy had a search for lower electronic states. rev-vdW-DF2's also tested for a magnet, and the other methods have spin only where it found one. In a bond or a structure the slab's atoms are marked (s) and the layer's (l), and z is from the slab's highest atom under the layer alone. Atoms count as bonded within 1.22 times the sum of their covalent radii plus 0.1 Å, and hollows of different stacking aren't told apart. Wavenumbers are with the slab held still, so by the reduced mass the stretch of a bond to one of its atoms is too low, by up to about half where that atom is much the lighter. The layer is held still too, so the stretch of a heavy atom's bond to one of its light atoms can be several times too low. The layer's copies are spectators, and whatever the equation names is added to them. Every structure has that same count, which stay whole on the slab but are arranged anew, and its energy is taken against the layer alone, as its own search arranged it, which needn't be the lowest way. What is added can squeeze the spectators into the rest of a small cell, which can cost more than on a wide face at this coverage. Only a metal atom that is added, bare or in a complex, may bond to spectators, and not if one of its ligands is their like. Any other bond to one counts as another species, and so as another step. Whether such a layer would form, or last at a process's temperature, isn't tested here.", "the_layer_alone_in_rev-vdW-DF2": {"copies_by_their_bonds": {"C to 1 Si": 4, "C to 1 Si (×3)": 2}, "it_rebuilds_the_face": "It moves atoms of the slab by up to about 0.9 Å."}, "known_errors": ["Against 9 binding energies of H, O and small molecules on Ru, Rh and Ir, derived from measurements, the mean absolute error was 0.33 eV (29% of the mean size) in rev-vdW-DF2, 0.49 (43%) in r²SCAN+rVV10, 0.33 (29%) in optB88-vdW and 0.29 (25%) in RPBE. In rev-vdW-DF2, all of them were too strong. RPBE's error is mostly that of NH₃ and two alkanes, which it binds too weakly or not at all. In rev-vdW-DF2, 7 differences between them of over 0.2 eV (0.61 on average) were 25% off, and 100% had the right sign. So rev-vdW-DF2 missed our pass mark (0.2 eV and 25%, with differences under 50% off and 85% right in sign). Trends between faces are barely tested. No measured case had a halogen, a precursor or a large ligand, or was on Mo or a compound.", "In all 26 whole reactions that were checked against tabulated enthalpies (of metal halides, carbonyls and RuO₄), all four methods put the way from the gaseous precursor to the film too far uphill, by a mean 1.6 to 1.9 eV a molecule (47% to 57% of the mean size). Their spread doesn't show this error, and how it's shared among the steps is unknown.", "That check is of clean faces. Among spectators only two values were checked, water's binding among O on Ru and CO's barrier to burning among O on Rh (with 0.44 of a layer, against the measured 0.5), and the mean absolute error was 0.18 eV (20% of the mean size) in rev-vdW-DF2, 0.33 (37%) in r²SCAN+rVV10, 0.18 (21%) in optB88-vdW and 0.27 (30%) in RPBE. These are too few for a pass.", "A lower arrangement may exist. A fragment that is no step's reactant has seldom had such a start.", "Of 161 random states and tops on covered faces, a search twice as long from another seed found one lower by over 0.1 eV for 29 (18%), by 1.12 eV at most, and only a higher one for 25. It found one for 1 of the 2 that had none.", "In 14 random cases with no spin in the narrower cells, VASP's r²SCAN+rVV10 gave the saddles' heights over their two ends within 0.008 eV of this program's on average (1.0% of their mean size), and 0.04 eV at worst."], "search": "The learned potential PET-MAD relaxed 112 starts, and then 192 changes to the lowest. The starts brought the free molecule down onto the layer or into a hole in it, or took its poses from the clean face, so a lower form may lie behind a barrier. Some were set aside, as two spectators came within bonding distance (11 starts); one of the slab's atoms left its site (6 starts); it bonded to a spectator (5 starts); a spectator rose out of contact with the slab (2 starts). Another learned potential relaxed the lowest again. DFT relaxed 5 of the proposed structures.", "reaction": "Ni(CH2CHCH2)Cp(g) → Ni(CH2CHCH2)(Cp)*", "its_energy_eV": {"covered": {"rev-vdW-DF2": -0.57, "r²SCAN+rVV10": -0.64, "optB88-vdW": -0.8, "RPBE": 0.45, "range": "1.25 eV, 203% of their mean size (0.23 eV without RPBE)", "signs": "differ, but only by RPBE's"}, "clean": {"rev-vdW-DF2": -1.72, "r²SCAN+rVV10": -1.94, "optB88-vdW": -1.84, "RPBE": -0.45}}, "rise_from_the_clean_face_eV": {"rev-vdW-DF2": 1.15, "r²SCAN+rVV10": 1.3, "optB88-vdW": 1.04, "RPBE": 0.9, "range": "0.40 eV, 36% of their mean size (0.26 eV without RPBE)", "signs": "agree"}, "in_rev-vdW-DF2": {"bonded": "it lies clear of the slab", "bonded_on_the_clean_face": "Ni to 1 Si; C to 1 Si", "bonds_to_the_slab_Å": "none, and the nearest contact is 3.99 Å", "own_bonds_Å": {"Ni1–C2": 1.99, "Ni1–C5": 1.92, "C2–C5": 1.42, "Ni1–C7": 1.99, "C5–C7": 1.42, "Ni1–C10": 2.07, "Ni1–C12": 2.15, "C10–C12": 1.44, "Ni1–C14": 2.15, "C12–C14": 1.41, "Ni1–C16": 2.07, "C14–C16": 1.45, "Ni1–C18": 2.1, "C10–C18": 1.43, "C16–C18": 1.43}, "bader_charge_e": 0.0, "bader_charges_e": {"Ni1": 0.56, "C2": -0.13, "C5": -0.08, "C7": -0.13, "C10": -0.13, "C12": -0.1, "C14": -0.1, "C16": -0.12, "C18": -0.1}, "work_function_eV": {"the_layer_alone": 4.01, "with_it": 3.9}, "wavenumbers_cm-1": "34 37 43 51 55 66 72 144 151 263 314 327 375 424 467 568 582 592 715 732 754 758 812 820 825 864 870 890 893 899 916 975 1001 1006 1036 1041 1109 1162 1205 1240 1326 1341 1367 1388 1428 1452 1460 3006 3014 3050 3100 3103 3129 3130 3141 3149 3156", "to_the_nearest_spectators_Å": ["H9–H(l) 2.34", "H11–H(l) 2.37", "H19–H(l) 2.43"], "structure_Å": "Ni1 0.00 0.00 5.09; C2 1.86 0.71 5.13; H3 2.00 1.22 4.17; H4 2.20 1.26 6.01; C5 1.78 -0.71 5.17; H6 2.04 -1.28 6.07; C7 1.09 -1.31 4.08; H8 1.22 -0.90 3.07; H9 0.81 -2.36 4.12; C10 -1.99 -0.41 4.70; H11 -2.32 -1.14 3.97; C12 -1.78 -0.67 6.11; H13 -1.91 -1.62 6.61; C14 -1.33 0.53 6.70; H15 -1.05 0.67 7.74; C16 -1.26 1.54 5.66; H17 -0.94 2.56 5.80; C18 -1.74 0.97 4.45; H19 -1.84 1.48 3.49; H(l) 2.61 -3.81 3.75; H(l) -3.76 -0.85 2.11; H(l) -0.59 2.63 1.75"}, "notes": ["Ni(CH2CHCH2)(Cp)* is bound differently on the clean face (Ni to 1 Si; C to 1 Si), so the two faces' values are of unlike states."], "doubts": ["Some of these results are doubtful; see the notes after them."], "notes_on_the_results": {"doubts": ["Ni(CH2CHCH2)(Cp)*, with the layer, moves an atom of the slab by about 1.09 Å, so it doesn't simply lie on the face as that was cut."]}, "run_times": ["a search for a fragment's layers with the learned potential PET-MAD (196 atoms): 9,263 s on 16 vCPUs (AMD EPYC).", "anneals by molecular dynamics, and relaxations with a learned potential, and not DFT (156 atoms): 119 s on one shared H100.", "relaxations with a learned potential, and not DFT, 2 runs (156 to 175 atoms): 1 to 3 s each on one shared H100.", "rev-vdW-DF2 relaxation of a slab in our DFT code, 10 runs (156 to 175 atoms): 159 to 2,256 s each on 16 vCPUs (AMD EPYC, Intel Xeon).", "rev-vdW-DF2 single point on a slab in our DFT code, with a search for lower electronic states, 6 runs (156 to 175 atoms): 36 to 880 s each on 16 vCPUs (AMD EPYC, Intel Xeon).", "a search for a fragment's poses with the learned potential PET-MAD (127 atoms): 819 s on 16 vCPUs (AMD EPYC).", "a search for a fragment's poses among spectators with the learned potential PET-MAD (175 atoms): 4,432 s on 16 vCPUs (Intel Xeon).", "r²SCAN+rVV10 single point on a slab in our DFT code, with a search for lower electronic states, 3 runs (156 to 175 atoms): 368 to 780 s each on 16 vCPUs (Intel Xeon).", "optB88-vdW single point on a slab in our DFT code, with a search for lower electronic states, 3 runs (156 to 175 atoms): 98 to 240 s each on 16 vCPUs (AMD EPYC, Intel Xeon).", "RPBE single point on a slab in our DFT code, with a search for lower electronic states, 3 runs (156 to 175 atoms): 94 to 127 s each on 16 vCPUs (Intel Xeon).", "rev-vdW-DF2 force constants of an adsorbate by finite differences in our DFT code, 4 runs (175 atoms): 551 to 2,050 s each on 16 vCPUs (AMD EPYC, Intel Xeon)."]}